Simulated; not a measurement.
{"series": "Au at charge 0 in amorphous films", "what_changes": "the film", "about": "These values are gathered from the members' own records, and the series may have further members that aren't given here. A pair of members is compared in the methods that have both. The methods disagree on it if two put it in opposite orders, each by more than any stated margin, and it's otherwise too close to tell if one is within that margin. Signs are counted likewise. A percentage is null where the mean size is within the margin. Agreement between methods doesn't show that they're right.", "quantities": [{"quantity": "the barrier to moving 10 Å from the lowest site, in eV", "methods_and_checks": ["Plane-wave PAW DFT, at Γ, as means over one to four periodic amorphous cells. The cells were quenched by a learned potential, or built by bond switching with an assumed chemistry and annealed by one, and then relaxed by DFT. r²SCAN found the structures. The other methods are single points at its lowest sites and its one or two highest tops, and may themselves prefer others. DD-PBE0 is PBE0 with 1/ε∞ of exact exchange. The guest is one added atom, and a charge is the whole cell's. The barriers missed their check, as singly charged ions' barriers in SiO₂ and As₂Se₃ were about a quarter too low, and most other films and charges are unchecked. Cells scatter by about 20%, and barriers over 2.8 eV are usually too high, as lower chains are missed."], "members": [{"member": "amorphous SiOCN with 11% H", "r²SCAN": 1.58, "PBEsol": 1.46, "HSE06": 1.54, "DD-PBE0": 1.53}, {"member": "amorphous SiO₂ of ordinary density, built by bond switching", "note": "r²SCAN's cells give 0.25 and 1.00.", "r²SCAN": 0.63, "r²SCAN+rVV10": 0.63, "PBEsol": 0.43, "HSE06": 0.68, "DD-PBE0": 0.71}, {"member": "amorphous Si₂N₂O", "note": "Some have doubts on their state or path.", "r²SCAN": 2.43, "r²SCAN+rVV10": 2.4, "PBEsol": 2.07, "HSE06": 2.3, "DD-PBE0": 2.33}, {"member": "amorphous Si₄O₅N₂", "note": "Some have doubts on their state or path.", "r²SCAN": 2.35, "r²SCAN+rVV10": 2.31, "HSE06": 2.3, "DD-PBE0": 2.35}, {"member": "amorphous sp²-bonded BN", "note": "Some have doubts on their state or path.", "r²SCAN": 2.57, "r²SCAN+rVV10": 2.57, "PBEsol": 2.3, "HSE06": 2.53, "DD-PBE0": 2.53}, {"member": "fluorosilicate glass (SiOF) with 7% F", "note": "r²SCAN's cells give 0.80, 0.64 and 0.85.", "r²SCAN": 0.76, "r²SCAN+rVV10": 0.73, "PBEsol": 0.55, "HSE06": 0.92}, {"member": "hydrogenated amorphous carbon (a-C:H) with 36% H", "note": "Some have doubts on their state or path.", "r²SCAN": 1.75, "r²SCAN+rVV10": 1.77, "PBEsol": 1.58, "HSE06": 1.76, "DD-PBE0": 1.78}, {"member": "hydrogenated amorphous silicon carbide (SiC:H) with 42% H", "note": "Some have doubts on their state or path.", "r²SCAN": 1.87, "r²SCAN+rVV10": 1.87, "PBEsol": 1.63, "HSE06": 1.73, "DD-PBE0": 1.73}, {"member": "hydrogenated amorphous silicon carbonitride (SiCN:H) with 21% H", "note": "Some have doubts on their state or path.", "r²SCAN": 3.45, "r²SCAN+rVV10": 3.46, "PBEsol": 3.25, "HSE06": 3.4, "DD-PBE0": 3.41}, {"member": "hydrogenated amorphous silicon carbonitride (SiCN:H) with 39% H", "note": "Some have doubts on their state or path.", "r²SCAN": 1.44, "r²SCAN+rVV10": 1.46, "PBEsol": 1.46, "DD-PBE0": 1.36}, {"member": "hydrogenated amorphous silicon, with 10% H", "note": "Some have doubts on their state or path.", "r²SCAN+rVV10": 1.77, "PBEsol": 1.47, "HSE06": 1.77, "DD-PBE0": 1.64}, {"member": "organosilicate glass (SiCOH) with CH₂ as a quarter of its bridges", "r²SCAN+rVV10": 0.63, "PBEsol": 0.5, "HSE06": 0.67, "DD-PBE0": 0.68}, {"member": "organosilicate glass (SiCOH) with one methyl group to each Si", "note": "Some have doubts on their state or path.", "r²SCAN": 1.21, "r²SCAN+rVV10": 1.19, "PBEsol": 1.11, "HSE06": 1.18, "DD-PBE0": 1.11}, {"member": "silicon-rich hydrogenated amorphous silicon nitride (SiN:H) with 13% H", "note": "Some have doubts on their state or path.", "r²SCAN+rVV10": 2.48, "PBEsol": 2.13, "HSE06": 2.44, "DD-PBE0": 2.46}]}]}